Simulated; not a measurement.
{"formula": "SrCu4Ag8", "space_group": "I4/mmm", "property": "plasma frequency and Fermi velocity", "method": {"name": "r²SCAN", "program": "The DFT code and BoltzTraP2 26.3.1", "known_error": "In our tests on 28 metals, its plasma frequencies missed the measured ones by 13% in the median and were mostly too high, most of all in the magnets Fe and FeSn, at 1.7 and 2.6 times the measured."}, "notes": ["BoltzTraP2 interpolated the bands from 1570 irreducible k-points. The sums over the Fermi surface are at 300 K, without spin–orbit coupling. The plasma frequency is Drude's, unscreened. All electrons are taken to have one mean free path λ, which isn't calculated. Correlations that make electrons heavier are left out."], "structure": {"cell": {"a": 9.251, "c": 5.167}, "sites": [["Sr", "2a", 0, 0, 0], ["Cu", "8f", 0.25, 0.25, 0.25], ["Ag", "8i", 0.3495, 0, 0], ["Ag", "8j", 0.2769, 0.5, 0]], "relaxed_in": "r²SCAN", "starting_structure": "a calculated one from the Alexandria database"}, "values": {"plasma_frequency_eV": 5.88, "rms_fermi_velocity_1e5_m_per_s": 8.63, "resistivity_times_mean_free_path_1e-16_ohm_m2": 13.0, "lowest_plasma_frequency_eV": 5.47, "highest_plasma_frequency_eV": 6.07, "resistivity_times_mean_free_path_along_best_axis_1e-16_ohm_m2": 12.6, "resistivity_times_mean_free_path_along_worst_axis_1e-16_ohm_m2": 13.7}, "ground_state": {"method": "r²SCAN", "program": "dft", "energy_above_hull_meV_per_atom": 51, "magnetic_order": "none"}, "notes_on_the_results": {"notes": ["The plasma frequency is 6.07 eV in the ab plane and 5.47 along c, with a root mean square of 5.88. On their own k-mesh, these sums have 0.30 states per eV and atom at the Fermi level.", "The resistivity times λ is 12.6 × 10⁻¹⁶ Ω m² in the ab plane and 13.7 along c, with a harmonic mean of 13.0."]}, "run_times": {"this_property": ["r²SCAN single point with band energies (13 atoms, 256 k-points, bands at 42 k-points): 52 s on 4 vCPUs (Intel Xeon).", "r²SCAN single point with band energies, 11 runs (13 atoms, 256 k-points): from 22 s (bands at 523 k-points) to 52 s (bands at 320 k-points) on 16 vCPUs, summing to 7.0 min.", "BoltzTraP2, band interpolation and Boltzmann transport, 5 runs (13 atoms): from 8 s (5 bands, 42 irreducible k-points) to 27 s (6 bands, 1,570 irreducible k-points) on 4 vCPUs (AMD EPYC), summing to 73 s.", "Together these used 2.0 vCPU-hours."]}}